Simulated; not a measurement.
{"formula": "Ba6Ge2NF", "space_group": "P2_1/c", "property": "Seebeck coefficient against doping and temperature", "of": {"carriers": "electrons"}, "method": {"name": "Boltzmann equation at a constant relaxation time, on HSE06's bands with spin–orbit coupling, as our own script fitted them to its levels and r²SCAN's", "program": "The DFT code and BoltzTraP2 26.3.1", "known_error": "In our tests on 16 doped crystals with gaps under 1 eV in r²SCAN, it missed 66 measured coefficients by 20 μV/K in the median, and nine in ten by under 70."}, "notes": ["BoltzTraP2 interpolated the bands from 381 k-points that symmetry leaves distinct, and misses further points near the edges by about 5 meV.", "Each mass is that of one parabolic band with as many electrons and the same conductivity or Seebeck coefficient. Those are of the electrons alone, and count the undoped crystal's own among them.", "The values without an axis are for grains of all orientations side by side. In so low a symmetry the axes are the conductivity's principal ones, which are found anew at each doping and temperature.", "While one sign of carrier conducts, the coefficient depends on how the relaxation time changes with energy, and not on its length. The second set of values has scattering in proportion to the density of states, which in doped crystals missed measurements by more, nearly always falling short, and sometimes had the wrong sign.", "Doping only moves the Fermi level in the static crystal's bands, which is crude at 10²¹ per cm³. Phonon drag and polarons are left out, and whether the crystal can be so doped or so heated isn't calculated."], "caution": "Some of these results are doubtful; see the notes after them.", "values": {"net_doping_per_cm3": [1e+18, 1e+19, 1e+20, 1e+21], "seebeck_coefficient_microvolt_per_K": {"300 K": [-418, -227, -83, -40], "600 K": [-522, -330, -161, -71], "900 K": [-248, -392, -226, -100]}, "seebeck_coefficient_with_scattering_by_density_of_states_microvolt_per_K": {"300 K": [-360, -173, -40, -6], "600 K": [-451, -257, -84, -1], "900 K": [-404, -311, -130, -10]}, "seebeck_coefficient_by_axis_microvolt_per_K": {"best conducting": {"300 K": [-413, -221, -74, -47], "600 K": [-508, -314, -141, -88], "900 K": [-296, -368, -195, -122]}, "second": {"300 K": [-422, -231, -87, -29], "600 K": [-531, -338, -170, -44], "900 K": [-326, -410, -242, -65]}, "third": {"300 K": [-429, -239, -97, -42], "600 K": [-546, -359, -192, -74], "900 K": [-56, -408, -254, -101]}}, "conductivity_over_relaxation_time_1e18_per_ohm_m_s": {"300 K": [0.052, 0.51, 4.3, 29], "600 K": [0.045, 0.44, 4.0, 27], "900 K": [0.092, 0.38, 3.5, 24]}, "conductivity_over_relaxation_time_by_axis_1e18_per_ohm_m_s": {"best conducting": {"300 K": [0.081, 0.78, 6.1, 35], "600 K": [0.064, 0.62, 5.2, 34], "900 K": [0.11, 0.49, 4.2, 32]}, "second": {"300 K": [0.054, 0.53, 4.7, 28], "600 K": [0.048, 0.48, 4.4, 24], "900 K": [0.098, 0.43, 4.0, 21]}, "third": {"300 K": [0.022, 0.22, 2.2, 24], "600 K": [0.022, 0.22, 2.2, 21], "900 K": [0.067, 0.22, 2.1, 18]}}, "undoped_seebeck_coefficient_microvolt_per_K": {"600 K": -114, "900 K": -76}, "undoped_seebeck_coefficient_with_scattering_by_density_of_states_microvolt_per_K": {"600 K": -575, "900 K": -383}, "undoped_seebeck_coefficient_by_axis_microvolt_per_K": {"best conducting": {"600 K": -256, "900 K": -149}, "second": {"600 K": -238, "900 K": -178}, "third": {"600 K": 262, "900 K": 147}}, "undoped_conductivity_over_relaxation_time_1e18_per_ohm_m_s": {"600 K": 0.0035, "900 K": 0.08}, "undoped_conductivity_over_relaxation_time_by_axis_1e18_per_ohm_m_s": {"best conducting": {"600 K": 0.0044, "900 K": 0.092}, "second": {"600 K": 0.0034, "900 K": 0.081}, "third": {"600 K": 0.0028, "900 K": 0.067}}, "undoped_carriers_of_each_sign_per_cm3": {"600 K": 4.9e+16, "900 K": 1.3e+18}, "fermi_level_above_the_conduction_band_bottom_eV": {"300 K": [-0.06, 0.0, 0.12, 0.37], "600 K": [-0.18, -0.06, 0.09, 0.35], "900 K": [-0.29, -0.16, 0.04, 0.32]}, "conductivity_mass_in_electron_masses": {"300 K": [0.54, 0.55, 0.65, 0.98], "600 K": [0.63, 0.64, 0.71, 1.1], "900 K": [0.75, 0.76, 0.82, 1.2]}, "seebeck_mass_in_electron_masses": {"300 K": [0.56, 0.56, 0.62, 1.3], "600 K": [0.64, 0.65, 0.73, 1.2], "900 K": [0.78, 0.79, 0.86, 1.2]}, "highest_power_factor_over_relaxation_time_1e10_W_per_m_K2_s": {"300 K": 5.0, "600 K": 14, "900 K": 25}, "doping_at_that_power_factor_per_cm3": {"300 K": 8e+20, "600 K": 6e+20, "900 K": 7e+20}, "seebeck_coefficient_at_that_power_factor_microvolt_per_K": {"300 K": -47, "600 K": -88, "900 K": -120}, "with_a_coefficient_of_at_least_100_microvolt_per_K": {"highest_power_factor_over_relaxation_time_1e10_W_per_m_K2_s": {"300 K": 3.2, "600 K": 14}, "doping_at_that_power_factor_per_cm3": {"300 K": 4e+19, "600 K": 4e+20}, "seebeck_coefficient_at_that_power_factor_microvolt_per_K": {"300 K": -137, "600 K": -100}}, "gap_of_these_bands_eV": 0.78}, "structure": {"cell": {"a": 7.577, "b": 7.711, "c": 13.216, "beta": 125.01}, "sites": [["Ba", "4e", 0.1605, 0.2179, 0.4588], ["Ba", "4e", 0.2384, 0.7038, 0.4569], ["Ba", "4e", 0.3227, 0.0188, 0.242], ["Ge", "4e", 0.2369, 0.0403, 0.7496], ["N", "2a", 0, 0, 0], ["F", "2d", 0.5, 0, 0.5]], "relaxed_in": "r²SCAN+rVV10", "starting_structure": "a calculated one from the Alexandria database"}, "ground_state": {"method": "r²SCAN+rVV10", "program": "dft", "energy_above_hull_meV_per_atom": 0, "magnetic_order": "none"}, "notes_on_the_results": {"notes": ["The bands are r²SCAN's, corrected by a fit to HSE06's own levels at 47 k-points. Near the edges the fit misses a point that is left out of it by about 11 meV, on average.", "The bands have a gap of 0.78 eV, against a gap of 0.62 eV in r²SCAN with spin–orbit coupling.", "Within 0.3 eV of their bottom, the conduction bands have minima at Γ (one valley) and at Γ (one valley, 0.23 eV higher). Near the valence band's top the fit misses one of HSE06's own levels by 27 meV.", "The undoped crystal's own electrons and holes change the coefficient by 10 μV/K or more up to 10¹⁹ per cm³ at 900 K, and the second set's often at heavier doping and lower temperature too. Those values hang on the gap, and on giving electrons and holes the same relaxation time.", "The undoped values hang on the gap, and the coefficient above all on the assumption that electrons and holes have the same relaxation time. At 600 K they hold only for a perfect crystal, since a real one's defects can outnumber so few carriers. At 300 K the gap is too wide for the sums to give them.", "The highest power factor is sought among the dopings of 10¹⁷ to 10²¹ per cm³ that give the coefficient the carriers' own sign, and leave the Fermi level within 0.5 eV of the gap. At 300 and 600 K its coefficient is under 100 μV/K in size, so the carriers' own conduction of heat would leave a poor thermoelectric.", "The remaining notes are on the crystal's structure and ground state.", "At its size, the gap in r²SCAN+rVV10 is typically 20 to 40% too narrow, by our tests, and can be under half the real one."]}, "run_times": {"this_property": ["r²SCAN single point (20 atoms, 18 k-points): 18 s on 4 vCPUs (AMD EPYC).", "r²SCAN single point (20 atoms, 72 k-points): 17 s on 16 vCPUs (AMD EPYC).", "r²SCAN single point with band energies, 2 runs (20 atoms, 36 k-points): 15 s (bands at 20 k-points) and 29 s (bands at 97 k-points) on 16 vCPUs (AMD EPYC).", "r²SCAN+SOC single point with band energies, 11 runs (20 atoms, 36 k-points): from 37 s (bands at 5 k-points) to 2.8 min (bands at 60 k-points) on 16 vCPUs, summing to 17 min.", "Gaussian-process model of a hybrid's correction to the bands, 4 runs: 3 to 4 s each on 4 vCPUs (Intel Xeon), summing to 15 s.", "HSE06+SOC single point with band energies, 6 runs (20 atoms, 8 k-points, light settings): from 2.3 min (bands at 6 k-points) to 4.0 min (bands at 9 k-points) on 32 vCPUs (Intel Xeon), summing to 17 min.", "BoltzTraP2, band interpolation and Boltzmann transport (20 atoms, 22 bands, 381 irreducible k-points): 10 s on 4 vCPUs (Intel Xeon).", "BoltzTraP2, band interpolation and search for valleys (20 atoms, 22 bands, 381 irreducible k-points): 7 s on 4 vCPUs (Intel Xeon).", "Together these used 14 vCPU-hours."]}}